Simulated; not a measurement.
{"formula": "Ti(SO3)2", "space_group": "P2_1/c", "property": "lattice thermal conductivity", "of": {"temperature_K": 600}, "method": {"name": "the phonons' Boltzmann equation with three-phonon, four-phonon and isotope scattering, and wave-like tunnelling between branches, on forces from r²SCAN+U", "program": "The DFT code, phono3py 4.13 and FourPhonon 1.3, with our own scripts for the force constants", "known_error": "In our tests near 300 K, some in PBEsol, crystals that were too anharmonic for this method or had imaginary modes came out at 0.3 to 4 times the measured value."}, "notes": ["The crystal is taken as perfectly ordered, and any mixing of its elements on one kind of site, as in a solid solution, would usually lower the conductivity, and greatly if their masses differ widely.", "An element's sites are numbered in the order in which the structure lists them.", "Wavevectors q are in the reciprocal axes of the conventional cell.", "The remaining notes are on the crystal's structure and ground state.", "In our tests on oxides, the gap in r²SCAN with a U missed measured ones by 0.5 eV on average, and was about as often too wide as too narrow."], "caution": "Some of these results are doubtful; see the notes after them.", "values": {"conductivity_W_per_m_K": null}, "structure": {"cell": {"a": 4.69, "b": 8.009, "c": 6.809, "beta": 111.29}, "sites": [["Ti", "2a", 0, 0, 0], ["S", "4e", 0.3538, 0.1366, 0.6832], ["O", "4e", 0.1263, 0.0449, 0.7573], ["O", "4e", 0.2433, 0.1803, 0.1608], ["O", "4e", 0.3509, 0.6503, 0.6195]], "relaxed_in": "r²SCAN+U (U = 1.4 eV on Ti)", "starting_structure": "a guess, made by putting other elements into another crystal's structure, and relaxing or resizing it with learned potentials"}, "ground_state": {"method": "r²SCAN+U", "program": "dft", "energy_above_hull_meV_per_atom": 62, "magnetic_order": "none"}, "notes_on_the_results": {"notes": ["The conductivity isn't settled, since the calculation gives its phonons a mean width of 13.8% of their frequencies, which is too wide for the method, whose limit is 8%. That width may be the method's error, since the crystal has stiff bonds, with phonons up to 1070 cm⁻¹, and where such bonds swing, as in a molecular ion, this method can overstate four-phonon scattering. Without four-phonon scattering, whose calculated rates are unsure once they are so high, the mean width would be 6.3%. The fitted force constants give no imaginary phonon.", "The solution itself came to 1.40 W/(m K), as a mean over directions. That and the figures below may be far off, and count as no values. In our tests, crystals that were too anharmonic mostly came out at 0.4 to 0.9 times their measured conductivities, but CuI at 4 times. The force constants were fitted to the forces in 78 randomly displaced supercells, with Born charges found by perturbation theory with r²SCAN+U.", "By direction, the solution came to 1.57 W/(m K) along a, 1.50 along b and 0.97 along c, and its principal values are 0.96, 1.50 and 1.73. The lowest lies 6° from c.", "The heat capacity is 2.77 MJ/(m³ K). In displacements as large as classical thermal motion's, the cubic forces are 20% of the harmonic ones. The strongest bonds set that figure, which says little of a loosely held atom. Over all the modes, most of which carry little heat, the phonons' widths are on average 13.8% of their frequencies, and would be 6.3% without four-phonon scattering. Four-phonon collisions make 45% of the scattering of those that carry the heat.", "Half of the heat is carried by phonons below 138 cm⁻¹, and nine tenths below 468, in a spectrum that reaches 1070 and whose widest gap runs from 667 to 786. Half is carried by free paths of over 0.52 nm, in modes that hold 7.4% of the heat capacity. Half is carried by phonons that are faster than 2.3 km/s, and half by those that live longer than 0.26 ps. These medians follow whichever modes still carry the heat, so more scattering can raise them.", "By frequency, in steps of 100 cm⁻¹ from zero, the shares of the heat are 39, 20, 13, 13, 8, 1 and 2%, with 4% above 700. By branch, counted from the lowest at each wavevector, the first 6 carry 9, 9, 11, 3, 4 and 5%, and the other 48 together 58%.", "These are the 8 modes with the largest shares of the heat on this mesh of 385 wavevectors, each with its number of equivalent wavevectors, its frequency, speed and lifetime, and their joint share: branch 3 at q = (1/11, 0, −1/7), ×2, 34 cm⁻¹, 5.8 km/s, 2.7 ps, 3.4%; branch 2 at q = (0, 0, 1/7), ×2, 32 cm⁻¹, 5.0 km/s, 2.1 ps, 1.9%; branch 3 at q = (0, 1/5, 0), ×2, 47 cm⁻¹, 5.2 km/s, 1.1 ps, 1.3%; branch 1 at q = (1/11, 0, 0), ×2, 22 cm⁻¹, 3.2 km/s, 3.7 ps, 1.3%; branch 3 at q = (0, 0, 1/7), ×2, 38 cm⁻¹, 6.2 km/s, 0.91 ps, 1.2%; branch 3 at q = (1/11, 0, −2/7), ×2, 43 cm⁻¹, 4.4 km/s, 1.6 ps, 0.9%; branch 1 at q = (0, 0, 1/7), ×2, 17 cm⁻¹, 2.6 km/s, 3.0 ps, 0.7%; branch 2 at q = (1/11, 1/5, 0), ×4, 36 cm⁻¹, 3.3 km/s, 0.95 ps, 0.7%. The modes nearest Γ also stand for the longer waves that the mesh misses, so their shares, and those of the lowest frequencies, depend on the mesh. The four-phonon rates are sampled at random, so the lifetime and share of a mode that is scattered mostly that way can be far off.", "It would be 44% higher without four-phonon scattering, the same with one isotope of each element, and the same by relaxation times, which treat every collision as resisting the flow. Tunnelling between modes gives 69% of it, or 0.97 W/(m K), which is left out of the shares of the heat above. Our own correction for the longest sound waves, which phono3py's mesh samples poorly, gives 2% of the conductivity. In grains of 100 nm, whose walls scatter every phonon, it is 1.39 W/(m K), or 99% as much. That includes 0.97 W/(m K) of tunnelling, which was calculated again with the walls' scattering added to the modes' widths. Of the heat in those grains, tunnelling aside, half is carried below 141 cm⁻¹ and nine tenths below 470, and the lowest three branches carry 28%. With tunnelling, the conductivity within such a grain is 1.55 W/(m K) along a, 1.50 along b and 0.96 along c. Tunnelling isn't calculated again for the mean values without four-phonon scattering and with one isotope of each element, but is held at 0.97 W/(m K).", "By the fitted force constants, the lowest optical mode at Γ is 48 cm⁻¹, with 66% of its kinetic energy on O (31% on O1 and 20% on O2), 21% on Ti and 14% on S; and the lowest mode of the waves that double the cell, at q = (0, 1/2, 0), is 38 cm⁻¹, with 60% of its kinetic energy on O (26% on O1 and 18% on O2), 22% on Ti and 18% on S. Under 40 cm⁻¹ the fit can be off by tens of cm⁻¹, and can hide a weak instability. A mode can be low because its atoms are heavy, so these shares needn't show which atom is held most loosely.", "At 600 K its phonons are strongly damped. Heat then also shifts their frequencies, which is left out, and can change the value by a third or more. The widths and the four-phonon share may be too high, and the conductivity too low, since the crystal has stiff bonds, with phonons up to 1070 cm⁻¹, and where such bonds swing, as in a molecular ion, this method can overstate four-phonon scattering.", "A separate calculation of its harmonic spectrum, by frozen waves, found no imaginary mode at its own wavevectors."]}, "run_times": {"this_property": ["Drawing of randomly displaced supercells: 2 s on 4 vCPUs (AMD EPYC).", "r²SCAN+U single point, 68 runs: from 7 s (72 atoms, 4 k-points) to 17 s (90 atoms, 2×2×2 k-mesh) on 16 vCPUs (AMD EPYC), summing to 12 min.", "r²SCAN+U single point, 14 runs: from 12 s (72 atoms, 2 k-points) to 22 s (90 atoms, 2 k-points) on 4 vCPUs (AMD EPYC), summing to 3.9 min.", "r²SCAN+U DFPT permittivity and Born charges with their ground state (18 atoms, 72 k-points, further k-points of its own for the field's response): 27 s on 16 vCPUs (AMD EPYC).", "phono3py and FourPhonon, phonon Boltzmann transport with three-phonon scattering and randomly sampled four-phonon processes, after a fit of force constants to given forces (18 atoms, 385 three-phonon q-points): 5.7 min on 16 vCPUs (AMD EPYC).", "Together these used 5.1 vCPU-hours."]}}